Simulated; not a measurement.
{"formula": "La2O3", "space_group": "P-3m1", "property": "band gap", "method": {"name": "HSE06, without phonons or spin–orbit coupling, but for the values that name the coupling", "program": "dft"}, "caution": "The crystal's structure or ground state is in some doubt; see the notes after the results.", "values": {"band_gap_eV": 5.29, "gap_type": "indirect", "valence_top_at": "L", "conduction_bottom_at": "K", "least_direct_gap_eV": 5.42, "least_direct_gap_at": "K", "band_gap_with_spin_orbit_eV": 5.27}, "measured": ["The measured band gap is 5.5 eV, at an unstated temperature, by optical measurements, taken here to be of the form with space group P-3m1 (quoted by Gillen et al., arXiv:1208.0503, 2012).", "A measured gap includes the effects of vibrations and of spin–orbit coupling, which usually narrow it, and an optical one is lower again by the exciton's binding. Where the gap is indirect, a value that isn't said to be direct or indirect may be the lowest direct gap.", "Measured: band gap 5.7 eV.", "Measured: band gap 6.0 eV (approximate).", "Measured on La2O3 (C-form, Ia-3): optical gap 5.6 eV (film, onset of strong absorption, UV absorption edge)."], "structure": {"cell": {"a": 3.935, "c": 6.126}, "sites": [["La", "2d", "1/3", "2/3", 0.2461], ["O", "1a", 0, 0, 0], ["O", "2d", "1/3", "2/3", 0.6461]], "relaxed_in": "r²SCAN", "starting_structure": "a calculated one from the Alexandria database"}, "ground_state": {"method": "r²SCAN", "program": "dft", "energy_above_hull_meV_per_atom": 0, "band_gap_eV": 4.23, "magnetic_order": "none"}, "notes_on_the_results": {"notes": ["The gap with spin–orbit coupling is HSE06's, less the 0.02 eV that the coupling takes from the gap in r²SCAN on this structure.", "The remaining notes are on the crystal's structure and ground state.", "The crystal's relaxation moved far from the starting structure.", "The crystal's relaxation began in space group C2/m with 15 atoms in the primitive cell, and ended within 0.03 Å of the higher symmetry of space group P-3m1."], "on_the_method": {"known_error": "In our tests on crystals other than halides to which it gave 4 to 6 eV, HSE06 missed 14 measured band gaps by 0.4 eV on average, nearly always too narrow, and 28 edges of absorption by as much, either way."}}, "run_times": {"this_property": ["HSE06 single point with band energies (5 atoms, 75 k-points, bands at 7 k-points): 7 s on 16 vCPUs (AMD EPYC).", "r²SCAN+SOC single point with band energies (5 atoms, 144 k-points, with a search for the band edges over many further k-points): 6 s on 16 vCPUs (AMD EPYC).", "Together these used 3.5 vCPU-minutes.", "Of these, the runs added for a study of the band edges with spin–orbit coupling (methods run: r²SCAN+SOC) used 96 vCPU-seconds.", "A calculation may also rest on runs that weren't added for it."]}}